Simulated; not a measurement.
{"formula": "Zn2MnTe3", "space_group": "P3m1", "property": "relaxed structure and formation energy", "method": {"name": "r²SCAN+rVV10", "program": "dft"}, "notes": ["A learned potential took the relaxation's first steps, and DFT finished it. No distortion of lower symmetry was looked for, except any that an order of spins or orbitals brings, so the crystal may be unstable against one.", "The values with spin–orbit coupling rest on a further run, with no atom moved and the spins started along c. All the others leave it out.", "The hull is built from a list of measured and predicted phases of these elements, in the same method. Most of those were relaxed by a learned potential and then loosely by DFT, which in a few left the potential's cell as it was.", "In our tests the cohesive energies of 22 transition metals missed by 0.4 eV per atom on average, and a compound carries its elements' errors in proportion.", "A label such as Zn1 counts that element's sites, in the structure's order.", "The formation energy is relative to hcp Zn, antiferromagnetic δ-Mn (lower in r²SCAN+rVV10 than its usual form) and trigonal Te.", "A non-collinear magnetic order, of which none was calculated, may be lower.", "Its gap is called direct or indirect in the zone of the magnetic cell, which is twice as large as the crystal's primitive cell and folds its bands.", "Without a U, the gap in r²SCAN+rVV10 of a compound with moments on an open d shell can be several times too narrow.", "With spin–orbit coupling a gap in r²SCAN+rVV10 is usually too narrow, so it needn't be nearer the real one than the gap without.", "r²SCAN+rVV10 can choose the wrong magnetic order, or give one to a crystal that really has none."], "caution": "Some of these results are doubtful; see the notes after them.", "values": {"formation_energy_eV_per_atom": -0.527, "energy_above_hull_meV_per_atom": 18, "cohesive_energy_eV_per_atom": 2.92, "band_gap_eV": 1.76, "gap_is_direct": true, "least_direct_gap_eV": 1.76, "density_g_per_cm3": 5.42, "volume_Å3_per_atom": 29.02, "magnetic_order": "antiferromagnetic", "kind_of_order_is_decided_in_this_method": true, "net_moment_μB_per_formula_unit": 0.0, "formation_energy_with_spin_orbit_eV_per_atom": -0.518, "band_gap_with_spin_orbit_eV": 1.63, "dimensions_of_bonding": 3, "is_polar": true, "nearest_neighbours_Å": {"Zn–Te": 2.63, "Mn–Te": 2.69}, "neighbours": {"Zn1": "4 Te at 2.64 Å [ZnTe₄ tetrahedron]", "Zn2": "4 Te (1 at 2.63 and 3 at 2.65 Å) [ZnTe₄ tetrahedron]", "Mn": "4 Te (3 at 2.69 and 1 at 2.72 Å) [MnTe₄ tetrahedron]", "Te1": "1 Zn at 2.64 Å and 3 Mn at 2.69 Å", "Te2": "4 Zn (1 at 2.63 and 3 at 2.64 Å)", "Te3": "3 Zn at 2.65 Å and 1 Mn at 2.72 Å"}, "lowest_mixture_of_other_formulas": [{"formula": "ZnTe", "space_group": "F-43m", "share_of_atoms": 0.667, "formation_energy_eV_per_atom": -0.534, "structure_is_from": "the Materials Project"}, {"formula": "MnTe", "space_group": "P4/nmm", "share_of_atoms": 0.333, "formation_energy_eV_per_atom": -0.568, "structure_is_from": "our own calculations"}], "energy_above_that_mixture_meV_per_atom": 18}, "structure": {"cell": {"a": 4.329, "c": 10.726}, "sites": [["Zn", "1a", 0, 0, 0], ["Zn", "1b", "1/3", "2/3", 0.3252], ["Mn", "1c", "2/3", "1/3", 0.6604], ["Te", "1a", 0, 0, 0.7537], ["Te", "1b", "1/3", "2/3", 0.0796], ["Te", "1c", "2/3", "1/3", 0.407]], "relaxed_in": "r²SCAN+rVV10", "before_relaxation": {"source": "a guess, made by putting other elements into another crystal's structure, and relaxing or resizing it with learned potentials", "space_group": "P3m1", "cell": {"a": 4.38, "c": 10.713}, "sites": [["Zn", "1a", 0, 0, 0], ["Zn", "1b", "1/3", "2/3", 0.325], ["Mn", "1c", "2/3", "1/3", 0.6603], ["Te", "1a", 0, 0, 0.7529], ["Te", "1b", "1/3", "2/3", 0.0786], ["Te", "1c", "2/3", "1/3", 0.4056]]}}, "notes_on_the_results": {"notes": ["Through its 4 Te, each Zn shares corners with 9 Zn (Zn–Te–Zn 109 to 110°) and 3 Mn. Through its 4 Te, Mn shares corners with 6 Zn and 6 Mn (Mn–Te–Mn 107°).", "The MnTe in the mixture lies 12 meV per atom below its usual form, which is in space group P6_3/mmc (COD 1537607).", "Another structure of this formula, one from Alexandria in space group Cc, is level with the crystal, and has nearly the same volume.", "The relaxed crystal is itself among the listed phases, one built by analogy with a form of Hg₂MnTe₃.", "In its magnetic order, a distortion strains the crystal by up to 0.3%, which is averaged out in the structure that is given."], "on_the_method": {"known_error": "On compounds with a large volume per atom in our tests, it missed measured formation enthalpies by 0.06 eV per atom and volumes by 1.7% on average. Its competing phases and elements may have used any of our builds. Put on one zero, their energies agreed within 0.13 meV per atom in nine of ten, but about one magnetic run in fifty ended in another state."}}, "run_times": {"relaxation_and_ground_state": ["The learned potential PET-OMat, first guess at the structure, which DFT may not use (6 atoms): 7 s on 4 vCPUs (Intel Xeon).", "r²SCAN+rVV10 single point, 7 runs (spin-polarised): from 8 s (6 atoms, 50 k-points, light settings) to 19 s (12 atoms, 36 k-points, light settings) on 4 vCPUs (AMD EPYC), summing to 95 s.", "r²SCAN+rVV10 single point (12 atoms, 120 k-points, spin-polarised): 18 s on 16 vCPUs (AMD EPYC).", "r²SCAN+rVV10 relaxation (6 atoms, 81 k-points, spin-polarised, 5 steps): 22 s on 4 vCPUs (AMD EPYC).", "r²SCAN+rVV10 relaxation (12 atoms, 30 k-points, spin-polarised, 5 steps): 19 s on 16 vCPUs (AMD EPYC).", "r²SCAN+rVV10 single point with band energies, 3 runs (12 atoms, spin-polarised): from 10 s (24 k-points, bands at 11 k-points) to 29 s (120 k-points, bands at 67 k-points) on 16 vCPUs (AMD EPYC), summing to 55 s.", "r²SCAN+rVV10+SOC single point with band energies, 2 runs (12 atoms, 24 k-points): 23 s (with a search for the band edges over many further k-points) and 25 s (bands at 11 k-points) on 16 vCPUs (AMD EPYC).", "Together these used 46 vCPU-minutes."]}}